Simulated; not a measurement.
{"formula": "BaSrAgGe", "space_group": "F-43m", "property": "optical response and colour of a metal", "method": {"name": "r²SCAN", "program": "dft", "known_error": "In our tests on 21 metals, its reflectance near 633 nm missed the measured one by 4 percentage points in the median, but by 19 to 28 in copper, TiN and AuAl₂, and in an earlier test by 38 in VN."}, "notes": ["The spectrum is that of independent particles, without local fields or spin–orbit coupling. The free electrons' damping isn't calculated, but taken as 0.1 eV. The transitions between bands are smeared by 0.1 eV, and their lifetimes, which would smooth peaks and dips, are left out.", "A reflectance is a flat surface's at normal incidence, and the colour is that of its mirror reflection in daylight. They and ε are means over polarisations. The film is free-standing and has that mean ε, and the sunlight is AM1.5G. The sphere is far smaller than the wavelength, and a value for a range is a mean over photon energy. The dip is the lowest clear local minimum from 390 to 750 nm, and its place is only rough.", "r²SCAN puts the filled d bands of Ag too high, so any transitions from them begin too low, in a true metal by some tenths of an eV.", "The lowest plasmon is taken as the first energy at which ε₁ rises through zero with an ε₂ under 2, or under 5 if that zero is sharp. The strongest peak of energy loss can lie far higher. Over 8 eV ε₁ often grazes zero, so the plasmon can be many eV wide, and another zero could have counted. Its energy hasn't been tested against measurement."], "structure": {"cell": {"a": 7.914}, "sites": [["Ba", "4a", 0, 0, 0], ["Sr", "4b", 0.5, 0.5, 0.5], ["Ag", "4c", 0.25, 0.25, 0.25], ["Ge", "4d", 0.75, 0.75, 0.75]], "relaxed_in": "r²SCAN", "starting_structure": "a calculated one from the Alexandria database"}, "values": {"unscreened_plasma_energy_of_free_electrons_eV": 3.57, "lowest_plasmon_eV": 8.93, "interband_onset_eV": null, "reflectance_percent": {"450 nm": 61, "550 nm": 46, "633 nm": 42, "650 nm": 44}, "permittivity_at_633_nm": {"ε1": 4.0, "ε2": 13}, "dip_in_reflectance": {"wavelength_nm": 620, "reflectance_percent": 41}, "interband_ε2": {"0.5 eV": 17, "0.75 eV": 6.3, "1 eV": 7.1, "1.25 eV": 8.1, "1.5 eV": 12, "2 eV": 12, "3 eV": 7.6, "5 eV": 5.3}, "colour_CIELAB": {"L*": 74, "a*": 0, "b*": -14, "C*": 14}, "sunlight_absorbed_by_an_opaque_piece_percent": 52, "daylight_through_a_10_nm_film_percent": 28, "absorption_of_a_small_sphere_in_water_um2_per_um3": {"400 to 700 nm": 17, "700 to 1350 nm": 7.3}, "mean_interband_ε2_from_800_to_2500_nm": 8.4}, "ground_state": {"method": "r²SCAN", "program": "dft", "energy_above_hull_meV_per_atom": 120, "magnetic_order": "none"}, "notes_on_the_results": {"notes": ["The mean ε₁ first rises through zero at 0.99 eV, but with an ε₂ of 8.5 that is too damped to count as a plasmon. The lowest zero that is sharp, or has little loss, is the plasmon at 8.93 eV.", "Up to 8 eV, the mean ε₂ of the transitions between bands has local peaks of 18 at 1.7 eV, 20 at 2.5 eV, 6.4 at 5.2 eV and 2.9 at 7.6 eV. It is already over 1 at 0.3 eV, the lowest energy that is looked at, so no onset is given. A clear window, in which it stays under 1 just above the plasmon, is looked for only where the plasmon lies under 5 eV.", "Between 0.5 and 5 eV, a small sphere of it in water absorbs with its most prominent peak at 3.76 eV, where its cross-section for each volume is 92 μm² per μm³ and ε is −2.1 + 3.8i. The sphere's plasmon needs ε₁ near −3.5 and a small ε₂."]}, "run_times": {"this_property": ["r²SCAN single point with independent-particle optics (4 atoms, 8×8×8 k-mesh, 71 bands, k·p interpolation between the k-points): 43 s on 4 vCPUs (Intel Xeon)."]}}